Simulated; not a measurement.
{"formula": "KIO3", "space_group": "R3c", "property": "lattice thermal conductivity", "of": {"temperature_K": 300}, "method": {"name": "the phonons' Boltzmann equation with three-phonon, four-phonon and isotope scattering, and wave-like tunnelling between branches, on forces from r²SCAN", "program": "The DFT code, phono3py 4.13 and FourPhonon 1.3, with our own scripts for the force constants", "known_error": "In our tests near 300 K, some in PBEsol, crystals that were too anharmonic for this method or had imaginary modes came out at 0.3 to 4 times the measured value."}, "notes": ["The crystal is taken as perfectly ordered, and any mixing of its elements on one kind of site, as in a solid solution, would usually lower the conductivity, and greatly if their masses differ widely.", "Wavevectors q are in the reciprocal axes of the conventional cell.", "The values leave out spin–orbit coupling.", "The remaining notes are on the crystal's structure and ground state.", "The gap in r²SCAN is typically 20 to 30% too narrow, by our tests.", "With spin–orbit coupling a gap in r²SCAN is usually too narrow, so it needn't be nearer the real one than the gap without."], "caution": "Some of these results are doubtful; see the notes after them.", "values": {"conductivity_W_per_m_K": null}, "structure": {"cell": {"a": 6.295, "c": 15.536}, "sites": [["K", "6a", 0, 0, 0], ["I", "6a", 0, 0, 0.2496], ["O", "18b", 0.047, 0.4632, 0.4711]], "relaxed_in": "r²SCAN", "starting_structure": "a calculated one from the Materials Project"}, "ground_state": {"method": "r²SCAN", "program": "dft", "energy_above_hull_meV_per_atom": 0, "magnetic_order": "none"}, "notes_on_the_results": {"notes": ["The conductivity isn't settled, since at 300 K the calculated widths of its phonons are on average 22.9% of their frequencies, counting none as over 100%, and we trust this perturbation theory only up to 8%. Without four-phonon scattering, whose calculated rates are unsure once they are so high, the mean width would be 13.3%. The fitted force constants give no imaginary phonon.", "The solution itself came to 0.48 W/(m K), as a mean over directions. That and the figures below may be far off, and count as no values. In our tests, crystals that were too anharmonic mostly came out at 0.4 to 0.9 times their measured conductivities, but CuI at 4 times. The force constants were fitted to the forces in 142 randomly displaced supercells, with Born charges found by perturbation theory with r²SCAN.", "By direction, the solution came to 0.53 W/(m K) in the plane of a and b, and 0.37 along c.", "The heat capacity is 1.92 MJ/(m³ K). In displacements as large as classical thermal motion's, the cubic forces are 17% of the harmonic ones. The strongest bonds set that figure, which says little of a loosely held atom. Over all the modes, most of which carry little heat, the phonons' widths are on average 22.9% of their frequencies, and would be 13.3% without four-phonon scattering. Four-phonon collisions make 45% of the scattering of those that carry the heat.", "Half of the heat is carried by phonons below 60 cm⁻¹, and nine tenths below 353, in a spectrum that reaches 810 and whose widest gap runs from 368 to 716. Half is carried by free paths of over 0.54 nm, in modes that hold 6.3% of the heat capacity. Half is carried by phonons that are faster than 1.4 km/s, and half by those that live longer than 0.48 ps. These medians follow whichever modes still carry the heat, so more scattering can raise them.", "By frequency, in steps of 100 cm⁻¹ from zero, the shares of the heat are 63, 13, 0, 17, 0, 0, 0 and 7%. By branch, counted from the lowest at each wavevector, the first 6 carry 21, 17, 8, 3, 7 and 2%, and the other 24 together 42%.", "These are the 8 modes with the largest shares of the heat on this mesh of 729 wavevectors, each with its number of equivalent wavevectors, its frequency, speed and lifetime, and their joint share: branch 2 at q = (1/9, 0, 0), ×6, 15 cm⁻¹, 2.1 km/s, 2.8 ps, 2.8%; branch 3 at q = (1/9, 0, 0), ×6, 24 cm⁻¹, 3.3 km/s, 0.69 ps, 1.6%; branch 1 at q = (1/9, 0, 0), ×6, 12 cm⁻¹, 1.9 km/s, 2.0 ps, 1.5%; branch 23 at q = (0, 1/9, 1/3), ×6, 349 cm⁻¹, 3.6 km/s, 0.91 ps, 1.3%; branch 2 at q = (0, 1/9, 1/3), ×6, 20 cm⁻¹, 2.0 km/s, 1.6 ps, 1.3%; branch 2 at q = (1/9, 0, 1/3), ×6, 18 cm⁻¹, 1.8 km/s, 2.0 ps, 1.3%; branch 3 at q = (0, 0, 1/3), ×2, 24 cm⁻¹, 3.3 km/s, 1.3 ps, 1.2%; branch 1 at q = (1/9, 0, 1/3), ×6, 16 cm⁻¹, 1.6 km/s, 2.5 ps, 1.2%. The modes nearest Γ also stand for the longer waves that the mesh misses, so their shares, and those of the lowest frequencies, depend on the mesh. The four-phonon rates are sampled at random, so the lifetime and share of a mode that is scattered mostly that way can be far off.", "It would be 46% higher without four-phonon scattering, the same with one isotope of each element, and the same by relaxation times, which treat every collision as resisting the flow. Tunnelling between modes gives 68% of it, or 0.32 W/(m K), which is left out of the shares of the heat above. Our own correction for the longest sound waves, which phono3py's mesh samples poorly, gives 2% of the conductivity. In grains of 100 nm, whose walls scatter every phonon, it is 0.48 W/(m K), or 100% as much. That includes 0.32 W/(m K) of tunnelling, which was calculated again with the walls' scattering added to the modes' widths. Of the heat in those grains, tunnelling aside, half is carried below 63 cm⁻¹ and nine tenths below 353, and the lowest three branches carry 46%. With tunnelling, the conductivity within such a grain is 0.53 W/(m K) along a, 0.53 along b and 0.36 along c. Tunnelling isn't calculated again for the mean values without four-phonon scattering and with one isotope of each element, but is held at 0.32 W/(m K).", "By the fitted force constants, the lowest optical mode at Γ is 34 cm⁻¹, with 84% of its kinetic energy on O and 12% on I; and the lowest mode of the waves that double the cell, at q = (0, 1/2, 1), is 22 cm⁻¹, with 70% of its kinetic energy on O, 16% on I and 14% on K. Under 40 cm⁻¹ the fit can be off by tens of cm⁻¹, and can hide a weak instability. A mode can be low because its atoms are heavy, so these shares needn't show which atom is held most loosely.", "At 300 K its phonons are strongly damped. Heat then also shifts their frequencies, which is left out, and can change the value by a third or more.", "In its harmonic spectrum, by frozen waves, a mode at Γ or on the zone's boundary is too soft, beside the calculation's noise, to be sure of its frequency or that it's real."]}, "run_times": {"this_property": ["Drawing of randomly displaced supercells: 2 s on 4 vCPUs (AMD EPYC).", "r²SCAN single point, 134 runs: from 8 s (30 atoms, 4 k-points) to 25 s (40 atoms, 2×2×2 k-mesh) on 4 vCPUs (AMD EPYC), summing to 37 min.", "r²SCAN single point, 12 runs (50 atoms): from 9 s (2×2×2 k-mesh) to 12 s (12 k-points) on 16 vCPUs (AMD EPYC), summing to 2.1 min.", "r²SCAN DFPT permittivity and Born charges with their ground state (10 atoms, 4×4×4 k-mesh, further k-points of its own for the field's response): 20 s on 4 vCPUs (AMD EPYC 9R45).", "phono3py and FourPhonon, phonon Boltzmann transport with three-phonon scattering and randomly sampled four-phonon processes, after a fit of force constants to given forces (10 atoms, 729 three-phonon q-points): 2.3 min on 16 vCPUs (AMD EPYC).", "Together these used 3.6 vCPU-hours."]}}